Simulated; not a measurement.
{"formula": "BaIr2Sn2", "space_group": "I4/mmm", "property": "Bader charges", "method": {"name": "r²SCAN, with Bader's analysis of the density", "program": "our DFT code", "known_error": "In our tests on over 100 crystals, our DFT code's and VASP's mean charges of an element differed by 0.01 e in the median, and by about 0.3 e at most, in perchlorates, where our DFT code's match a calculation with all the electrons."}, "notes": ["A Bader charge is not an oxidation state: in a salt it's usually smaller, and in an alloy it also counts how the atoms share the space.", "Our own script averages the atoms' charges, and gives any maximum of the density on a bond between two like atoms of a non-metal or metalloid to those atoms.", "Electrons between the atoms, as in an electride, count as an atom's unless the density has a maximum there.", "The values leave out spin–orbit coupling."], "caution": "The crystal's structure or ground state is in some doubt; see the notes after the results.", "values": {"mean_charges_e": {"Ba": 1.28, "Ir": -1.15, "Sn": 0.51}, "mean_basin_volumes_Å3": {"Ba": 24.2, "Ir": 25.8, "Sn": 20.4}}, "structure": {"cell": {"a": 4.614, "c": 10.944}, "sites": [["Ba", "2a", 0, 0, 0], ["Ir", "4e", 0, 0, 0.3857], ["Sn", "4d", 0, 0.5, 0.25]], "relaxed_in": "r²SCAN", "starting_structure": "a calculated one from the Open Quantum Materials Database"}, "ground_state": {"method": "r²SCAN", "program": "our DFT code", "energy_above_hull_meV_per_atom": 75, "magnetic_order": "none"}, "notes_on_the_results": {"notes": ["The remaining notes are on the crystal's structure and ground state.", "Another structure of this formula, one from OQMD in space group P4/nmm, lies 61 meV per atom below the crystal."]}, "run_times": {"this_property": ["Our DFT code, r²SCAN single point with Bader charges (5 atoms, 864 k-points): 21 s on 4 vCPUs (Intel Xeon)."]}}